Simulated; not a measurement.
{"formula": "CsLa2CuSeS3", "space_group": "Cmcm", "property": "Bader charges", "method": {"name": "r²SCAN+rVV10, with Bader's analysis of the density", "program": "our DFT code", "known_error": "In our tests on over 100 crystals, our DFT code's and VASP's mean charges of an element differed by 0.01 e in the median, and by about 0.3 e at most, in perchlorates, where our DFT code's match a calculation with all the electrons."}, "notes": ["Sites are numbered by element in the order of the structure's list, and are given only where an element's atoms differ by 0.05 e or more.", "A Bader charge is not an oxidation state: in a salt it's usually smaller, and in an alloy it also counts how the atoms share the space.", "Our own script averages the atoms' charges, and gives any maximum of the density on a bond between two like atoms of a non-metal or metalloid to those atoms.", "The remaining notes are on the crystal's structure and ground state.", "r²SCAN+rVV10 puts Cu's and Ag's filled d levels too high, so such a compound's gap is typically 0.6 to 1.1 eV too narrow, and can close."], "structure": {"cell": {"a": 4.207, "b": 14.701, "c": 14.278}, "sites": [["Cs", "4c", 0, 0.1112, 0.25], ["La", "8f", 0, 0.366, 0.0552], ["Cu", "4c", 0, 0.8307, 0.25], ["Se", "4c", 0, 0.4236, 0.25], ["S", "4a", 0, 0, 0], ["S", "8f", 0, 0.254, 0.6115]], "relaxed_in": "r²SCAN+rVV10", "starting_structure": "a calculated one from the Open Quantum Materials Database"}, "values": {"mean_charges_e": {"Cs": 0.78, "La": 1.88, "Cu": 0.41, "Se": -1.09, "S": -1.29}, "charges_of_unlike_sites_e": {"S1": -1.36, "S2": -1.26}, "mean_basin_volumes_Å3": {"Cs": 34.9, "La": 21.6, "Cu": 14.7, "Se": 32.5, "S": 31.8}}, "ground_state": {"method": "r²SCAN+rVV10", "program": "our DFT code", "energy_above_hull_meV_per_atom": 6, "magnetic_order": "none"}, "run_times": {"this_property": ["Our DFT code, r²SCAN+rVV10 single point with Bader charges (16 atoms, 96 k-points): 23 s on 16 vCPUs (Intel Xeon)."]}}